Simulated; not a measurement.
{"formula": "CsTlTeF6", "space_group": "P3", "property": "effective masses", "method": {"name": "r²SCAN without spin–orbit coupling or phonons, as the bare bands' conductivity masses, averaged over each edge's carriers at 300 K", "program": "The DFT code and BoltzTraP2 26.3.1", "known_error": "Without spin–orbit coupling, masses in compounds of Tl, Pb, Bi, Po or At can be far off, and in our tests on two lead chalcogenides were about four times the measured ones or more."}, "notes": ["A carrier's mass is the harmonic mean over directions.", "The distance to the next band is the least at one k-point, among the states within 0.1 eV of the edge.", "Spin–orbit coupling on its heavy atoms can change the masses markedly.", "The remaining notes are on the crystal's structure and ground state.", "Without spin–orbit coupling, the gap in r²SCAN of a halide of Tl or Pb is typically about 10% too narrow.", "With spin–orbit coupling a gap in r²SCAN is usually too narrow, so it needn't be nearer the real one than the gap without."], "values": {"electron_mass_mₑ": 1.2, "electron_masses_by_direction_mₑ": {"in the ab plane": 1.4, "along c": 0.91}, "electron_density_of_states_mass_mₑ": 1.8, "effective_density_of_conduction_states_at_300_K_per_cm3": 6e+19, "conduction_bottom_at": "K", "distance_to_the_next_conduction_band_eV": 0.47, "hole_mass_mₑ": 2.1, "hole_masses_by_direction_mₑ": {"in the ab plane": 1.8, "along c": 3.3}, "hole_density_of_states_mass_mₑ": 2.1, "effective_density_of_valence_states_at_300_K_per_cm3": 7.7e+19, "valence_top_at": "Γ", "distance_to_the_next_valence_band_eV": 1.75}, "structure": {"cell": {"a": 6.683, "c": 4.385}, "sites": [["Cs", "1a", 0, 0, 0], ["Tl", "1b", "1/3", "2/3", 0.4152], ["Te", "1c", "2/3", "1/3", 0.7536], ["F", "3d", 0.023, 0.4567, 0.878], ["F", "3d", 0.412, 0.2431, 0.4618]], "relaxed_in": "r²SCAN", "starting_structure": "a calculated one from the Alexandria database"}, "ground_state": {"method": "r²SCAN", "program": "dft", "energy_above_hull_meV_per_atom": 45, "magnetic_order": "none"}, "run_times": {"this_property": ["r²SCAN single point with band energies (9 atoms, 48 k-points, bands at 58 k-points): 26 s on 4 vCPUs (Intel Xeon).", "r²SCAN single point with band energies, 4 runs (9 atoms, 48 k-points): from 8 s (bands at 320 k-points) to 23 s (bands at 295 k-points) on 16 vCPUs (Intel Xeon), summing to 70 s.", "BoltzTraP2, band interpolation and Boltzmann transport (9 atoms, 3 bands, 507 irreducible k-points): 5 s on 4 vCPUs (AMD EPYC).", "Together these used 21 vCPU-minutes."]}}